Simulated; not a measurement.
{"formula": "W5Si3", "space_group": "I4/mcm", "property": "thermal expansion", "method": {"name": "the quasi-harmonic approximation to first order (Grüneisen's relation), by finite displacements in r²SCAN", "program": "The DFT code for the forces and stresses, with our own scripts for the phonons and their sums", "known_error": "In our test of r²SCAN on 24 metals, mostly elements, the mean coefficient near 300 K was typically 10% from the measured one, and nine in ten were within 27%, while along an axis r²SCAN and PBEsol differed by up to 7 × 10⁻⁶/K in seven metals, and by 17 in a layered one."}, "notes": ["The phonons are frozen waves at one special wavevector, in a supercell of 32 atoms, with the crystal pulled and pushed by up to 0.8%.", "The modes and the stiffness are kept as at 0 K, so above 300 K a real crystal's coefficient usually rises further than these do.", "The full quasi-harmonic approximation, which lets the crystal soften as it swells and here, as a simplification, takes each frequency as a straight line in the strain, is no surer than the first order.", "In our test, a finer set of wavevectors typically moved the Grüneisen parameter of a group of modes by under 0.1, but by up to 0.4, and its mean frequency by up to 6%.", "The listed modes are at the volume of 0 K, and their Grüneisen parameters are for pressure from all sides. A single mode's is less sure than a group's, above all at a low frequency.", "In a metal the axes are much less sure than their mean.", "Left out are defects, melting and other changes of phase, and any anharmonicity beyond the modes' shift with strain.", "A mean coefficient is over the directions, and at one temperature unless a range is named. The bulk moduli are Reuss's bound. Those at 0 and 300 K are the static lattice's at those temperatures' volumes, so they have only the softening that comes from swelling. The modes are grouped by frequency, and their Grüneisen parameters are weighted by heat capacity. Those, the thermal pressures and any compliances are at the volume of 0 K with zero-point motion, and the mean coefficient is the thermal pressure over three times the modulus there.", "Wavevectors q are in the reciprocal axes of the conventional cell. After ≡ comes the shortest equivalent one.", "The values leave out spin–orbit coupling."], "structure": {"cell": {"a": 9.618, "c": 4.941}, "sites": [["W", "4b", 0, 0.5, 0.25], ["W", "16k", 0.0755, 0.2236, 0], ["Si", "4a", 0, 0, 0.25], ["Si", "8h", 0.1678, 0.6678, 0]], "relaxed_in": "r²SCAN", "starting_structure": "a calculated one from the Materials Project"}, "values": {"mean_linear_expansion_at_300_K_1e-6_per_K": 6.6, "expansion_by_axis_at_300_K_1e-6_per_K": {"a": 4.4, "b": 4.4, "c": 11.2}, "thermal_pressure_by_axis_at_300_K_MPa_per_K": {"a": 5.1, "b": 5.1, "c": 6.5}, "compliances_at_0_K_per_TPa": {"S11 + S12": 1.78, "S13": -0.72, "S33": 2.87}, "mean_linear_expansion_by_temperature_1e-6_per_K": {"100 K": 4.1, "200 K": 6.0, "300 K": 6.6, "400 K": 7.0, "500 K": 7.1, "700 K": 7.3, "1000 K": 7.5, "1300 K": 7.6}, "mean_linear_expansion_from_300_to_1000_K_1e-6_per_K": 7.2, "fully_quasi_harmonic_expansion_at_300_K_1e-6_per_K": 6.9, "electrons_part_of_expansion_1e-6_per_K": 0.1, "mean_gruneisen_parameter_at_300_K": 2.14, "mean_frequency_by_third_of_the_modes_cm-1": {"lowest": 106, "middle": 167, "highest": 385}, "gruneisen_parameter_by_third_of_the_modes": {"lowest": 2.3, "middle": 2.3, "highest": 1.8}, "part_of_mean_expansion_by_third_of_the_modes_1e-6_per_K": {"lowest": 2.5, "middle": 2.5, "highest": 1.5}, "thermal_pressure_at_300_K_MPa_per_K": 5.6, "zero_point_swelling_percent_of_volume": 0.32, "volume_at_300_K_Å3_per_atom": 14.38, "density_at_300_K_g_per_cm3": 14.48, "static_bulk_modulus_GPa": 285, "bulk_modulus_at_0_K_GPa": 282, "bulk_modulus_at_300_K_GPa": 278, "heat_capacity_at_constant_pressure_at_300_K_J_per_K_mol_atoms": 22.9, "specific_heat_at_300_K_J_per_g_K": 0.183, "electrons_part_of_heat_capacity_J_per_K_mol_atoms": 0.3, "calculated_wavevectors": [{"at": "q = (0, 0, 1) ≡ (1, 0, 0)", "modes_as_cm-1_and_gruneisen_parameter": [[85, 1.2], [85, 1.4], [87, 2.7], [87, 2.7], [90, 1.9], [91, 2.0], [91, 2.0], [107, 1.8], [108, 3.5], [118, 2.2], [118, 2.2], [118, 2.5], [118, 2.5], [119, 2.4], [133, 2.7], [133, 2.7], [136, 2.3], [136, 2.3], [141, 2.1], [141, 2.1], [142, 2.5], [142, 2.5], [144, 2.7], [152, 2.8], [153, 1.9], [155, 1.6], [171, 2.18], [174, 1.94], [174, 1.94], [231, 2.72], [238, 2.75], [239, 2.58], [239, 2.58], [267, 2.33], [283, 1.91], [388, 1.71], [388, 1.71], [397, 1.51], [397, 1.51], [400, 1.37], [403, 1.58], [405, 1.72], [405, 1.72], [421, 1.66], [431, 1.71], [433, 1.68], [433, 1.68], [465, 2.07]]}]}, "measured": ["Measured: density 14.4 g/cm³ (298 K).", "Measured: density 14.56 g/cm³ (W5Si3-type, D8m, X-ray).", "Measured: heat capacity 181.38 J/(mol K) (298.15 K).", "Measured: heat capacity 43.31 cal/(mol K) (293 K)."], "ground_state": {"method": "r²SCAN", "program": "dft", "energy_above_hull_meV_per_atom": 20, "magnetic_order": "none"}, "notes_on_the_results": {"notes": ["The wavevectors were chosen by the learned potentials PET-OMAD and PET-MAD, which give 7.2 and 6.8 × 10⁻⁶/K for the mean coefficient, on structures that the potentials relaxed and DFT didn't. To judge by them, this set may miss the mean coefficient by 0.1 × 10⁻⁶/K, and an axis by 1.2.", "No mode at these wavevectors has a negative Grüneisen parameter.", "In DFT the crystal has no imaginary mode at the wavevectors that were calculated for these numbers, near the volume that zero-point motion gives it. The electrons are smeared by 0.25 eV, which can hide an instability that comes from states near the Fermi level. The crystal is stable throughout the zone in the learned potentials PET-OMAD, PET-MAD and PET-OMat, on structures that the potentials relaxed and DFT didn't.", "A separate calculation of its harmonic spectrum, by frozen waves, found no imaginary mode at its own wavevectors."]}, "run_times": {"this_property": ["The learned potential PET-OMAD, relaxation, and quasi-harmonic phonons in supercells (16-atom unit cell): 2.0 min on 4 vCPUs (AMD EPYC).", "The learned potential PET-MAD, relaxation, and quasi-harmonic phonons in supercells (16-atom unit cell): 3.4 min on 4 vCPUs (AMD EPYC).", "The learned potential PET-OMat, relaxation, and quasi-harmonic phonons in supercells (16-atom unit cell): 1.9 min on 4 vCPUs (AMD EPYC).", "r²SCAN single point, 16 runs (16 atoms, 160 k-points): 11 to 32 s each on 4 vCPUs (AMD EPYC), summing to 6.0 min.", "r²SCAN single point, 20 runs (32 atoms, 63 k-points): 23 to 45 s each on 16 vCPUs (AMD EPYC), summing to 13 min.", "Together these used 4.3 vCPU-hours."]}}